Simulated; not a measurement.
{"formula": "CoF2", "space_group": "P4_2/mnm", "property": "the elastic constants, and the bulk, shear and Young's moduli", "method": {"name": "small strains, starting from the crystal as relaxed in rev-vdW-DF2", "program": "VASP 6.6.1", "run_in": "rev-vdW-DF2", "as_run": ["VASP strained the relaxed crystal, in rev-vdW-DF2."], "in_general": "The cell is strained slightly along each independent direction, its atoms are relaxed, and the elastic constants are read from the stresses, in the ground state's own method and magnetic order. The moduli are Hill's means for a dense polycrystal at 0 K. They say how a perfect crystal gives at first, and nothing of when it yields or breaks. Our DFT code, VASP or ABINIT gives the forces and stresses, and our own scripts fit the constants to them. Outside our DFT code they also relax the atoms, and they correct VASP's stress for its cutoff."}, "notes": ["VASP strained the relaxed crystal, in rev-vdW-DF2."], "caution": "Some of these results are doubtful; see the notes after them.", "structure": {"cell": {"a": 4.68, "c": 3.202}, "sites": [["Co", "2a", 0, 0, 0], ["F", "4f", 0.3028, 0.3028, 0]], "relaxed_in": "rev-vdW-DF2", "starting_structure": "a measured one from the Crystallography Open Database"}, "values": {"bulk_modulus_in_GPa": 110, "shear_modulus_in_GPa": 33, "Young's_modulus_in_GPa": 90}, "notes_on_the_results": {"notes": ["Elastic constants in GPa (atoms relaxed under strains of about 1%, x along a and y in the plane of a and b): C₁₁ = 123, C₁₂ = 103, C₁₃ = 88.7, C₃₃ = 190, C₄₄ = 33.2, C₆₆ = 84.2.", "A polycrystal, by Hill's mean: bulk modulus 110 GPa, shear modulus 33.0 GPa, Young's modulus 89.9 GPa, Poisson's ratio 0.36. The crystal is so anisotropic that the mean is only a rough guide, since Reuss's and Voigt's bounds put the shear modulus between 25.4 and 40.5 GPa."]}, "run_times": {"this_calculation": ["The learned potential PET-OMat, finite-difference Hessian to precondition DFT's relaxation, 5 runs (6 atoms): 8 s each on 4 vCPUs (AMD EPYC), summing to 40 s.", "VASP, rev-vdW-DF2 relaxation in a fixed cell for the elastic constants, 5 runs (6 atoms, 4,725 k-points, spin-polarised): from 8.5 min (2 steps) to 3.7 h (3 steps) on 16 vCPUs, summing to 6.4 h.", "Together these used 103 vCPU-hours."]}}